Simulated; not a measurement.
{"formula": "PuBrCl", "space_group": "P3m1", "property": "relaxed structure and formation energy", "method": {"name": "r²SCAN+rVV10", "program": "dft", "known_error": "On compounds of Pa to Cm in our tests, with or without rVV10, it missed over 50 measured formation enthalpies by 0.07 to 0.08 eV per atom and 147 volumes by 2.2% on average."}, "notes": ["A learned potential took the relaxation's first steps, and DFT finished it. No distortion of lower symmetry was looked for, except any that an order of spins or orbitals brings, so the crystal may be unstable against one.", "The hull is built from a list of measured and predicted phases of these elements, in the same method. Most of those were relaxed by a learned potential and then loosely by DFT, which in a few left the potential's cell as it was.", "In our tests the cohesive energies of Th to Cm missed by up to 1 eV per atom.", "The density takes Pu's mass number as 244.", "The formation energy is relative to distorted δ-Pu (not its usual form, antiferromagnetic in r²SCAN+rVV10, unlike the real metal), solid Br₂ and Cl₂ molecules.", "Our list of phases has no other structure of this formula, so none was compared.", "A partly filled 5f shell has several states in r²SCAN, and a calculation can end in one that is up to 0.1 eV per atom above the lowest, with another gap and another ranking of the magnetic orders. In our tests, r²SCAN's volumes for metals with moments on plutonium ran from 6% too small to 10% too large. In our tests, r²SCAN put plutonium's dihalides, Pu₂Cl₅ and Pu₂Br₅ 50 to 150 meV per atom below mixtures of the metal and the trihalide. That is doubtful, since a study of the phase diagram of Pu and PuCl₃ found no lower chloride (Los Alamos report LADC-5728).", "The moments on plutonium are the spins alone, without the orbital moment, which opposes the spin and is usually as large or larger. The real moments on plutonium, and their order, may be quite different, and in many such metals they vanish. With five 5f electrons plutonium's real moment is about 1 μB at most, and with six it is zero, so a larger spin here doesn't mean a larger real moment.", "Plutonium has no stable isotope, so this crystal is radioactive.", "DFT can miss strong correlation in the 5f bands of plutonium, so the real states at the Fermi level may be quite different.", "Without a U, r²SCAN+rVV10 can turn an insulating oxide or halide with moments into a metal.", "r²SCAN+rVV10 can give a metal moments that are too large, or that the real one lacks, and can choose the wrong order."], "caution": "Some of these results are doubtful; see the notes after them.", "values": {"formation_energy_eV_per_atom": -2.0, "energy_above_hull_meV_per_atom": 105, "cohesive_energy_eV_per_atom": 4.17, "band_gap_eV": 0.0, "states_at_fermi_level_per_eV_per_atom": null, "unenhanced_sommerfeld_coefficient_mJ_per_K2_per_mol_of_atoms": null, "density_g_per_cm3": 6.99, "volume_Å3_per_atom": 28.45, "magnetic_order": "ferromagnetic", "kind_of_order_is_decided_in_this_method": false, "net_moment_μB_per_formula_unit": 6.0, "formation_energy_with_spin_orbit_eV_per_atom": -1.944, "band_gap_with_spin_orbit_eV": 0.0, "states_at_fermi_level_with_spin_orbit_per_eV_per_atom": null, "dimensions_of_bonding": 2, "is_polar": true, "nearest_neighbours_Å": {"Pu–Cl": 2.82, "Pu–Br": 2.94}, "neighbours": {"Pu": "3 Cl at 2.82 Å and 3 Br at 2.94 Å [PuCl₃Br₃ octahedron, angles 82 to 96°]", "Br": "3 Pu at 2.94 Å", "Cl": "3 Pu at 2.82 Å"}, "shortest_distances_of_other_pairs_Å": {"Pu–Pu": 3.85}, "lowest_mixture_of_other_formulas": [{"formula": "Pu3Br3Cl4", "space_group": "I-43d", "share_of_atoms": 0.833, "formation_energy_eV_per_atom": -2.254, "structure_is_from": "Alexandria"}, {"formula": "Pu3Br7", "space_group": "P6_3mc", "share_of_atoms": 0.119, "formation_energy_eV_per_atom": -1.907, "structure_is_from": "Alexandria"}, {"formula": "Pu", "share_of_atoms": 0.048}], "energy_above_that_mixture_meV_per_atom": 105}, "structure": {"cell": {"a": 3.848, "c": 6.657}, "sites": [["Pu", "1a", 0, 0, 0], ["Br", "1b", "1/3", "2/3", 0.2904], ["Cl", "1c", "2/3", "1/3", 0.7398]], "relaxed_in": "r²SCAN+rVV10", "before_relaxation": {"source": "a calculated one from the Alexandria database", "space_group": "P3m1", "cell": {"a": 4.084, "c": 6.926}, "sites": [["Pu", "1a", 0, 0, 0], ["Br", "1b", "1/3", "2/3", 0.2612], ["Cl", "1c", "2/3", "1/3", 0.7785]]}}, "notes_on_the_results": {"notes": ["The values with spin–orbit coupling rest on a further run, with no atom moved and the spins started along c. All the others leave it out. With Pa to Cm we haven't tested the coupling's effect on the formation energy against measurement, and it can differ much between functionals and between programs. The states vary steeply with energy near the Fermi level, so their average can be far from the density at that level itself.", "Through its 3 Br and 3 Cl, Pu shares edges with 6 Pu.", "The strongest bonds, judged by their lengths, form layers, and the shortest contact between those is Br–Cl at 3.73 Å.", "The magnetic order is undecided, since the lowest states are too close to rank with confidence.", "No value is given for the states at the Fermi level or the Sommerfeld coefficient, since the states vary too steeply with energy there for an average to describe them."]}, "run_times": {"relaxation_and_ground_state": ["The learned potential PET-OMat, first guess at the structure, which DFT may not use (3 atoms): 9 s on 4 vCPUs (AMD EPYC).", "r²SCAN+rVV10 single point, 12 runs (spin-polarised): from 17 s (3 atoms, 243 k-points, light settings) to 2.1 min (6 atoms, 144 k-points, light settings) on 4 vCPUs (Intel Xeon), summing to 10 min.", "r²SCAN+rVV10 single point, 3 runs (12 atoms, 72 k-points, spin-polarised, light settings): 36 to 65 s each on 16 vCPUs, summing to 2.6 min.", "r²SCAN+rVV10 relaxation, 6 runs (spin-polarised): from 43 s (3 atoms, 576 k-points, 6 steps) to 8.1 min (12 atoms, 108 k-points, 14 steps) on 16 vCPUs, summing to 15 min.", "r²SCAN+rVV10 single point with band energies, 3 runs (3 atoms, 2,890 k-points, spin-polarised): from 61 s (bands at 48 k-points) to 69 s (bands at 320 k-points) on 16 vCPUs (Intel Xeon), summing to 3.2 min.", "r²SCAN+rVV10 single point with density of states (3 atoms, 1,944 k-points, spin-polarised): 26 s on 16 vCPUs (AMD EPYC).", "r²SCAN+rVV10+SOC single point with density of states (3 atoms, 1,944 k-points): 3.3 min on 16 vCPUs (Intel Xeon).", "Together these used 7.2 vCPU-hours."]}}